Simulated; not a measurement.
{"formula": "La2Bi2Ti3O12", "space_group": "Fmm2", "property": "Pockels effect", "method": {"name": "r²SCAN perturbation theory for χ⁽²⁾, the Raman tensors, the Born charges and the vibrations at Γ, in a clamped cell at 0 K and at low optical frequency", "program": "The DFT code, with our own scripts for combining those by Veithen, Gonze and Ghosez's formula", "known_error": "The error of these figures isn't known, since our tests against measurement counted no such run."}, "notes": ["A direction in square brackets is a lattice vector's.", "Where a cation has a lone pair, as Pb, Bi and Sn can, r²SCAN can greatly overstate the polar distortion, as it did in PbTiO₃ and Sn₂P₂S₆.", "The values leave out spin–orbit coupling."], "caution": "Some of these results are doubtful; see the notes after them.", "values": {"largest_r_pm_per_V": null, "largest_n3r_pm_per_V": null, "largest_n3r_over_the_permittivity_along_the_field_pm_per_V": null}, "structure": {"cell": {"a": 5.429, "b": 33.075, "c": 5.439}, "sites": [["La", "8c", 0, 0.0651, 0], ["Bi", "8c", 0, 0.2115, 0.0832], ["Ti", "4a", 0, 0, 0.4989], ["Ti", "8c", 0, 0.1274, 0.5019], ["O", "8b", 0.25, 0.25, 0.2968], ["O", "8c", 0, 0.0583, 0.4973], ["O", "8c", 0, 0.181, 0.4877], ["O", "8d", 0.2509, 0, 0.7464], ["O", "16e", 0.2497, 0.115, 0.2479]], "relaxed_in": "r²SCAN", "starting_structure": "a calculated one from the Alexandria database"}, "ground_state": {"method": "r²SCAN", "program": "dft", "energy_above_hull_meV_per_atom": 0, "magnetic_order": "none"}, "notes_on_the_results": {"notes": ["This run failed a check, so its figures are only in these notes, as calculated, and aren't given as values. The polar vibrations' springs are so weak, above all that of the one at 22 cm⁻¹, that an error of 0.06 eV/Å² in the force constants could change the result by more than a quarter. That vibration's kinetic energy is 55% Bi, 22% La and 13% O.", "The electrons' response keeps r²SCAN's own gap, which is about 2.6 eV on its k-mesh, though a mesh can miss the band edges. The cell is clamped, as above its acoustic resonances, so the part that a piezoelectric strain adds is left out.", "r in pm/V, with its electrons' and its ions' parts in brackets, and x, y and z along a, b and c: r₅₁ = +13.7 (+0.30, +13.4), r₃₃ = +10.0 (+0.36, +9.68), r₁₃ = +7.12 (+0.30, +6.81), r₄₂ = −4.44 (−0.09, −4.35), r₂₃ = +1.12 (−0.10, +1.22), and symmetry gives the rest.", "The largest coefficient for any polarisation of the light and direction of the field is 16.2 pm/V, for light polarised along [101] and a field at θ = 58° from z and φ = 0° from x. The clamped permittivity along that field is 150.", "Of that coefficient, taken as positive, the electrons give +0.43 pm/V and the ions +15.7. The ions' largest parts come from the vibrations at 22 cm⁻¹ (+8.28 pm/V, with its kinetic energy 55% on Bi, 22% on La and 13% on O), 75 cm⁻¹ (+2.67 pm/V, with 75% on O and 20% on La) and 73 cm⁻¹ (+1.75 pm/V, with 70% on O and 29% on La). An assumed error of 0.06 eV/Å² in the force constants could change the largest r by about 4.85 pm/V.", "The electrons' refractive index n at low frequency is 2.408 for light polarised along a, 2.357 along b and 2.414 along c. A field E changes the refractive index n by −n³rE/2.", "The product n³r reaches 226 pm/V, for about the same light and field as r.", "The ratio of n³r to the clamped permittivity along the field reaches 1.68 pm/V, for light polarised at θ = 41° from z and φ = 20° from x, and a field at θ = 61° from z and φ = −59° from x. There n is 2.408, the clamped permittivity is 91.2, and r is 10.9 pm/V, of which the electrons give +0.30 pm/V and the ions +10.6. The ions' largest parts come from the vibrations at 22 cm⁻¹ (+4.10 pm/V, with its kinetic energy 55% on Bi, 22% on La and 13% on O) and 75 cm⁻¹ (+2.42 pm/V, with 75% on O and 20% on La). An assumed error of 0.06 eV/Å² in the force constants could change the r in the largest n³r over the permittivity by about 2.66 pm/V.", "The remaining notes are on the crystal's structure and ground state.", "Without spin–orbit coupling, a wide gap in r²SCAN of an oxide of Bi is typically within about 10% of the measured edge of absorption."]}, "run_times": {"this_property": ["r²SCAN DFPT Raman tensors and χ⁽²⁾ with their ground state (19 atoms, 49 k-points, further k-points of its own for the field's response): 4.8 min on 16 vCPUs (Intel Xeon).", "r²SCAN DFPT Γ-point phonons, permittivity and Born charges with their ground state (19 atoms, 60 k-points, further k-points of its own for the field's response): 89 s on 16 vCPUs (Intel Xeon).", "r²SCAN DFPT Γ-point phonons with their ground state (19 atoms, 240 k-points): 2.5 min on 16 vCPUs (Intel Xeon).", "Together these used 2.3 vCPU-hours."]}}